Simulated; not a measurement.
{"formula": "BaBi2As2", "space_group": "R-3m", "property": "electric field gradients and quadrupole couplings", "method": {"name": "r²SCAN+rVV10", "program": "dft", "known_error": "In our tests on 74 crystals, 83 quadrupole couplings of various elements lay typically 10% from the measured ones, and within 25% four times in five, though small ones can be far off."}, "notes": ["The gradients are for atoms at rest. Vzz is the tensor's principal value of largest size. A coupling is the size of eQVzz/h, for the isotope's tabulated quadrupole moment Q (Stone, IAEA, INDC(NDS)-0833, 2021, and for Bi arXiv:2503.19488). The gradients are calculated with harder PAW data than usual, which can change the gradients at elements other than Bi by about a tenth.", "Spin–orbit coupling is left out, which can move the gradients at and beside Bi. In our tests it moved some heavy elements' by next to nothing, and Bi's in Bi₂Se₃ by over half."], "caution": "Some of these results are doubtful; see the notes after them.", "structure": {"cell": {"a": 4.654, "c": 25.267}, "sites": [["Ba", "3a", 0, 0, 0], ["Bi", "6c", 0, 0, 0.2116], ["As", "6c", 0, 0, 0.4122]], "relaxed_in": "r²SCAN+rVV10", "starting_structure": "a calculated one from the Alexandria database"}, "values": {"sites": {"Ba": {"Vzz_1e21_V_per_m2": 1.15, "asymmetry": 0.0, "isotope": "137Ba", "quadrupole_coupling_size_MHz": 6.57, "highest_NQR_line_MHz": 3.28}, "Bi": {"Vzz_1e21_V_per_m2": -46.9, "asymmetry": 0.0, "Vzz_axis": "along c", "isotope": "209Bi", "quadrupole_coupling_size_MHz": 478, "highest_NQR_line_MHz": 79.7}, "As": {"Vzz_1e21_V_per_m2": -17.3, "asymmetry": 0.0, "isotope": "75As", "quadrupole_coupling_size_MHz": 130, "highest_NQR_line_MHz": 64.9}}}, "ground_state": {"method": "r²SCAN+rVV10", "program": "dft", "energy_above_hull_meV_per_atom": 113, "magnetic_order": "none"}, "notes_on_the_results": {"notes": ["By Löwdin's projections, Bi's p orbital along the axis of Vzz holds 1.11 electrons, and the two across it 0.88 each on average. These counts move charge from anions to cations, so they compare only between sites with like neighbours, and to about 0.03 electron. In our tests such counts followed large changes of a gradient, but not always those of about 10%.", "At Ba and As, a coarser mesh of k-points may change the gradient by up to a quarter, or by 0.04 × 10²¹ V/m² where it is small."]}, "run_times": {"this_property": ["r²SCAN+rVV10 single point with electric field gradients, 2 runs (5 atoms, 800 eV cutoff): 11 s (1,372 k-points) and 21 s (2,916 k-points) on 16 vCPUs (AMD EPYC).", "r²SCAN+rVV10 single point (5 atoms, 578 k-points): 13 s on 4 vCPUs (AMD EPYC).", "Together these used 9.4 vCPU-minutes."]}}